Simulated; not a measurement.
{"formula": "Mn2AlB2", "space_group": "P4/mbm", "property": "plasma frequency and Fermi velocity", "method": {"name": "r²SCAN", "program": "The DFT code and BoltzTraP2 26.3.1", "known_error": "In our tests on 28 metals, its plasma frequencies missed the measured ones by 13% in the median and were mostly too high, most of all in the magnets Fe and FeSn, at 1.7 and 2.6 times the measured."}, "notes": ["BoltzTraP2 interpolated the bands from 13800 irreducible k-points. The sums over the Fermi surface are at 300 K, without spin–orbit coupling. The plasma frequency is Drude's, unscreened. All electrons are taken to have one mean free path λ, which isn't calculated. Correlations that make electrons heavier are left out.", "These are the figures of the magnetic order that is given, and can change much with that order.", "The remaining notes are on the crystal's structure and ground state.", "r²SCAN can give a metal moments that are too large, or that the real one lacks, and can choose the wrong order."], "caution": "Some of these results are doubtful; see the notes after them.", "values": {"plasma_frequency_eV": 1.32, "rms_fermi_velocity_1e5_m_per_s": 1.91, "resistivity_times_mean_free_path_1e-16_ohm_m2": 60.2, "lowest_plasma_frequency_eV": 1.07, "highest_plasma_frequency_eV": 1.72, "resistivity_times_mean_free_path_along_best_axis_1e-16_ohm_m2": 38.2, "resistivity_times_mean_free_path_along_worst_axis_1e-16_ohm_m2": 84.5}, "structure": {"cell": {"a": 5.583, "c": 2.814}, "sites": [["Mn", "4g", 0.1704, 0.6704, 0], ["Al", "2b", 0, 0, 0.5], ["B", "4h", 0.3857, 0.8857, 0.5]], "relaxed_in": "r²SCAN", "starting_structure": "a calculated one from the Alexandria database"}, "ground_state": {"method": "r²SCAN", "program": "dft", "energy_above_hull_meV_per_atom": 39, "magnetic_order": "antiferromagnetic"}, "notes_on_the_results": {"notes": ["The plasma frequency is 1.07 eV in the ab plane and 1.72 along c, with a root mean square of 1.32. On their own k-mesh, these sums have 0.16 states per eV and atom at the Fermi level.", "The resistivity times λ is 84.5 × 10⁻¹⁶ Ω m² in the ab plane and 38.2 along c, with a harmonic mean of 60.2.", "In this method it has few carriers, whose number rests on a slight overlap of the bands, so these figures are only rough.", "The remaining notes are on the crystal's structure and ground state.", "The crystal lies 39 meV per atom above another structure of this formula, a measured one (COD 1534243) in space group Cmmm."]}, "run_times": {"this_property": ["r²SCAN single point with band energies, 47 runs (20 atoms, 490 k-points, spin-polarised): from 14 s (bands at 50 k-points) to 59 s (bands at 600 k-points) on 16 vCPUs (AMD EPYC), summing to 31 min.", "BoltzTraP2, band interpolation and Boltzmann transport, 5 runs (20 atoms, 14 bands): from 6 s (128 irreducible k-points) to 31 s (1,872 irreducible k-points) on 4 vCPUs, summing to 59 s.", "BoltzTraP2, band interpolation and Boltzmann transport, 2 runs (20 atoms, 14 bands): 2.0 min (5,049 irreducible k-points) and 18 min (13,800 irreducible k-points) on 32 vCPUs (Intel Xeon).", "Together these used 19 vCPU-hours."]}}